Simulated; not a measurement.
{"formula": "MgCdZn2O4", "space_group": "I-42m", "property": "Seebeck coefficient against doping and temperature", "of": {"carriers": "holes"}, "method": {"name": "Boltzmann equation at a constant relaxation time, on HSE06's bands with spin–orbit coupling, as our own script fitted them to its levels and r²SCAN's", "program": "The DFT code and BoltzTraP2 26.3.1", "known_error": "In our only tests with gaps over 1 eV in r²SCAN, on three oxides and TiCoSb, whose gaps reach 2.2 eV, it fell short of all 14 measured coefficients, typically by a third."}, "notes": ["BoltzTraP2 interpolated the bands from 117 k-points that symmetry leaves distinct, and misses further points near the edges by about 1 meV.", "Each mass is that of one parabolic band with as many holes and the same conductivity or Seebeck coefficient.", "The values without an axis are for grains of all orientations side by side.", "While one sign of carrier conducts, the coefficient depends on how the relaxation time changes with energy, and not on its length. The second set of values has scattering in proportion to the density of states, which in doped crystals missed measurements by more, nearly always falling short, and sometimes had the wrong sign.", "Doping only moves the Fermi level in the static crystal's bands, which is crude at 10²¹ per cm³. Phonon drag and polarons are left out, and whether the crystal can be so doped or so heated isn't calculated.", "The remaining notes are on the crystal's structure and ground state.", "The gap of an oxide of Zn, Cd, In or tetravalent Sn in r²SCAN is often half the real one."], "caution": "Some of these results are doubtful; see the notes after them.", "values": {"net_doping_per_cm3": [1e+18, 1e+19, 1e+20, 1e+21], "seebeck_coefficient_microvolt_per_K": {"300 K": [612, 416, 238, 117], "600 K": [760, 562, 368, 195], "900 K": [827, 628, 431, 242]}, "seebeck_coefficient_with_scattering_by_density_of_states_microvolt_per_K": {"300 K": [504, 308, 135, 49], "600 K": [642, 444, 253, 107], "900 K": [724, 526, 330, 157]}, "seebeck_coefficient_by_axis_microvolt_per_K": {"a": {"300 K": [641, 444, 258, 120], "600 K": [770, 572, 377, 198], "900 K": [831, 633, 435, 244]}, "c": {"300 K": [574, 379, 204, 110], "600 K": [738, 540, 348, 188], "900 K": [817, 618, 422, 238]}}, "conductivity_over_relaxation_time_1e18_per_ohm_m_s": {"300 K": [0.015, 0.15, 1.4, 12], "600 K": [0.013, 0.13, 1.3, 12], "900 K": [0.011, 0.11, 1.1, 11]}, "conductivity_over_relaxation_time_by_axis_1e18_per_ohm_m_s": {"a": {"300 K": [0.013, 0.13, 1.3, 13], "600 K": [0.013, 0.13, 1.3, 13], "900 K": [0.012, 0.12, 1.2, 11]}, "c": {"300 K": [0.019, 0.19, 1.6, 11], "600 K": [0.013, 0.12, 1.2, 11], "900 K": [0.01, 0.1, 1.0, 9.6]}}, "fermi_level_below_the_valence_band_top_eV": {"300 K": [-0.11, -0.05, 0.01, 0.12], "600 K": [-0.3, -0.18, -0.06, 0.08], "900 K": [-0.52, -0.34, -0.16, 0.03]}, "conductivity_mass_in_electron_masses": {"300 K": [1.8, 1.9, 2.0, 2.3], "600 K": [2.2, 2.2, 2.2, 2.4], "900 K": [2.5, 2.5, 2.5, 2.6]}, "seebeck_mass_in_electron_masses": {"300 K": [2.5, 2.6, 2.8, 4.4], "600 K": [3.9, 3.9, 4.0, 4.6], "900 K": [4.4, 4.4, 4.4, 4.6]}, "highest_power_factor_over_relaxation_time_1e10_W_per_m_K2_s": {"300 K": 17, "600 K": 45, "900 K": 64}, "doping_at_that_power_factor_per_cm3": {"300 K": 1e+21, "600 K": 1e+21, "900 K": 1e+21}, "seebeck_coefficient_at_that_power_factor_microvolt_per_K": {"300 K": 117, "600 K": 195, "900 K": 242}, "gap_of_these_bands_eV": 2.47}, "structure": {"cell": {"a": 4.715, "c": 9.195}, "sites": [["Mg", "2a", 0, 0, 0], ["Cd", "2b", 0, 0, 0.5], ["Zn", "4d", 0, 0.5, 0.25], ["O", "8i", 0.2293, 0.2293, 0.1334]], "relaxed_in": "r²SCAN", "starting_structure": "a calculated one from the Alexandria database"}, "ground_state": {"method": "r²SCAN", "program": "dft", "energy_above_hull_meV_per_atom": 72, "magnetic_order": "none"}, "notes_on_the_results": {"notes": ["The bands are r²SCAN's, corrected by a fit to HSE06's own levels at 42 k-points. Near the edges the fit misses a point that is left out of it by about 3 meV, on average.", "The bands have a gap of 2.47 eV, against a gap of 1.33 eV in r²SCAN with spin–orbit coupling.", "Within 0.3 eV of their top, the valence bands have maxima at Γ (one valley) and at Γ (one valley, shared by 2 bands, 0.11 eV lower).", "The highest power factor is sought among the dopings of 10¹⁷ to 10²¹ per cm³ that give the coefficient the carriers' own sign, and leave the Fermi level within 0.5 eV of the gap. At 300, 600 and 900 K it is still rising at one of those limits."]}, "run_times": {"this_property": ["r²SCAN+SOC single point with band energies, 2 runs (8 atoms, 5×5×5 k-mesh): 10 s (bands at 48 k-points) and 12 s (bands at 65 k-points) on 16 vCPUs (AMD EPYC).", "r²SCAN+SOC single point with band energies, 4 runs (8 atoms, 5×5×5 k-mesh): from 12 s (bands at 17 k-points) to 17 s (bands at 12 k-points) on 4 vCPUs (AMD EPYC), summing to 53 s.", "Gaussian-process model of a hybrid's correction to the bands, 3 runs: 2 s each on 4 vCPUs (AMD EPYC), summing to 6 s.", "HSE06+SOC single point with band energies, 2 runs (8 atoms, 75 k-points, light settings): 51 s (bands at 12 k-points) and 71 s (bands at 18 k-points) on 16 vCPUs (AMD EPYC).", "BoltzTraP2, band interpolation and Boltzmann transport (8 atoms, 14 bands, 117 irreducible k-points): 12 s on 4 vCPUs (AMD EPYC).", "BoltzTraP2, band interpolation and search for valleys (8 atoms, 14 bands, 117 irreducible k-points): 4 s on 4 vCPUs (AMD EPYC).", "Together these used 43 vCPU-minutes."]}}